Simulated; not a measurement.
{"formula": "LaIr2GaSi", "space_group": "P4/nmm", "property": "Bader charges", "method": {"name": "r²SCAN, with Bader's analysis of the density", "program": "our DFT code", "known_error": "In our tests on over 100 crystals, our DFT code's and VASP's mean charges of an element differed by 0.01 e in the median, and by about 0.3 e at most, in perchlorates, where our DFT code's match a calculation with all the electrons."}, "notes": ["Sites are numbered by element in the order of the structure's list, and are given only where an element's atoms differ by 0.05 e or more.", "A Bader charge is not an oxidation state: in a salt it's usually smaller, and in an alloy it also counts how the atoms share the space.", "Our own script averages the atoms' charges, and gives any maximum of the density on a bond between two like atoms of a non-metal or metalloid to those atoms.", "Electrons between the atoms, as in an electride, count as an atom's unless the density has a maximum there.", "The values leave out spin–orbit coupling."], "structure": {"origin_choice": 2, "cell": {"a": 4.181, "c": 10.367}, "sites": [["La", "2c", 0.25, 0.25, 0.2513], ["Ir", "2a", 0.75, 0.25, 0], ["Ir", "2c", 0.25, 0.25, 0.6452], ["Ga", "2b", 0.75, 0.25, 0.5], ["Si", "2c", 0.25, 0.25, 0.879]], "relaxed_in": "r²SCAN", "starting_structure": "a calculated one from the Open Quantum Materials Database"}, "values": {"mean_charges_e": {"La": 1.63, "Ir": -1.5, "Ga": 0.39, "Si": 0.98}, "charges_of_unlike_sites_e": {"Ir1": -1.39, "Ir2": -1.61}, "mean_basin_volumes_Å3": {"La": 19.6, "Ir": 23.1, "Ga": 13.9, "Si": 11.0}}, "ground_state": {"method": "r²SCAN", "program": "our DFT code", "energy_above_hull_meV_per_atom": 0, "magnetic_order": "none"}, "run_times": {"this_property": ["Our DFT code, r²SCAN single point with Bader charges (10 atoms, 486 k-points): 43 s on 4 vCPUs (AMD EPYC)."]}}